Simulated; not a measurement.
{"film": "amorphous In–Sn oxide (In:Sn = 5:1)", "defect": "one added H", "series": "Added H atoms in amorphous In–Sn oxide (In:Sn = 5:1), from site to site", "method": "Plane-wave PAW DFT in our DFT code, at the one k-point (¼, ¼, ¼) and at the film's own fixed lattice. r²SCAN found the structures, with the middle of a smooth cutoff at 330 eV in the searches and then at 540 eV. HSE06, DD-PBE0 and HISS are single points at those structures, at 510 eV. DD-PBE0 has 1/ε∞ = 0.242 of exact exchange, by the film's calculated ε∞, and HISS is a double range-separated hybrid. An even number of electrons was relaxed without spin, and then tested for a lower magnetic state in r²SCAN, but in the hybrids only at saddles with a narrow gap. \"HSE06, relaxed\" is no single point, but has each structure converged again in HSE06. At each charge DFT relaxed starting structures about the site, and for a full shell that stayed there a learned potential proposed more. The lowest form at the site was taken, which needn't be the lowest in the cell. Where hops were searched, it then settled, step by step, into any lower minimum that it reaches with its electrons kept, either over less than 0.2 eV or, if that minimum is no hop away, by a way no higher than its lowest hop. Values are for the settled form unless they say otherwise. H was searched throughout one sphere, of radius 3.5 Å about an O, so its forms lie at different places. At +1 it's a hydroxyl. At −1 it was searched as H⁻ on metal, and separately as a hydroxyl beside two electrons that metals trap within 4.2 Å of the H, and a level takes the lower of those in each method unless it says otherwise. That second search mostly began by drawing two metals together as the O between them made way, or by making room for a lone pair on any Sn, Sb or Ge. It had no learned potential, hops or settling, so how fast its form arises is unknown, and charge 0 wasn't started from it. A hop moves an O or H by over 1.5 Å to another site, or changes what an H is bonded to. It keeps any trapped electrons at every minimum and saddle on its way, and in r²SCAN has a barrier back of at least 0.15 eV. Its barrier is r²SCAN's highest saddle over the start, with no zero-point energy or correction for images. Where it has several, those within 0.1 eV of that one were tested too, and some lower ones, as where its prefactor is large. Its rate adds the waiting time over any of them that lengthens the wait by a quarter or more in some method. An untested one may still be the slowest. A rate is along that one way, and counts no time in any minimum but the start. A hop's end may fall further. A single hop may be undone, so these aren't the activation energies of diffusion. Climbing-image nudged elastic bands (NEBs) ran towards the likeliest neighbouring minima. A saddle was sought at each hump, and any that converged was relaxed down both sides, until saddles, or NEBs with no hump, joined the two ends, or a few rounds had run. The lowest hops found are given, with each sort of end in turn. Rates are from harmonic transition-state theory with quantum modes and no thermal expansion, times Skodje and Truhlar's tunnelling factor for a parabolic barrier. A prefactor is one saddle's rate divided by exp(−barrier/kT), so it includes the zero-point energy, which the barrier leaves out. Every method's rate has r²SCAN's prefactor, in which any other mode within 15 cm⁻¹ of zero counts as 15. The modes are the whole cell's, at the lower cutoff. Structures and charges are r²SCAN's. A metal counts as bonded to O and to H within 2.65 and 2.45 Å for In and 2.6 and 2.35 Å for Sn. A bond to O is broken or made if it passes that by 0.15 Å on both sides. Coordinates are in Å from the O, the vacant site, the H or the middle of two H.", "film's_making": "The film is modelled by 6 cubic and periodic cells of 155 atoms, with no surface and no hydrogen of their own. They're fully oxidised (In at +3, Sn at +4), so no cation dopes them, and they have no carriers. A learned potential cooled each from a melt, at 30 K/ps from 1,900 to 700 K, at no pressure. Its cations began mixed at random, and cells so small can't show whether they would separate. 3 more of this film's cells were dropped for beginning to crystallise. r²SCAN relaxed the cells to zero pressure, though a cube keeps a shear stress, mostly of 1 to 2 GPa, and aged them: it put a vacancy (neutral, and +2) or a proton at each O, or a hydride beside each metal atom, relaxed, undid that and relaxed again, and kept forms that were over 0.04 eV lower with no O–O or metal–metal bond. A wider search can still find lower ones. A sputtered or ALD film isn't made so, and its structure may differ.", "known_errors": "A random sample of defects was repeated, across some tens of amorphous oxides of In or Sn with various other cations. At the same structures, 55 r²SCAN barriers differed in VASP by 0.04 eV (root mean square; 5% of their mean). Against the RPA at the same structures, 227 barriers differed by 14% of their mean in r²SCAN, 8% in HSE06, 7% in DD-PBE0 and 18% in HISS (root mean squares). On average r²SCAN's were 7% lower, and HISS's 7% higher. The following tests are of the same methods in amorphous In–Ga–Zn oxides, and not in this film. At 34 sites r²SCAN's search was repeated with twice the effort and another seed. Of their 50 lowest barriers, 37 stayed within 0.05 eV. The rest moved by a median of 24%, and three several-fold, mostly as the defect began in another form. At the full cutoff and with opposite finite differences, 12 hops' r²SCAN prefactors moved by 0.08 of a decade (root mean square; 20%), but the harmonic approximation itself wasn't tested. Converged again in cells eight times as large, in r²SCAN at the lower cutoff, 61 barriers moved by 0.10 eV (root mean square; 12% of their mean), and most where the defect rearranges the film widely. Nine more had saddles whose filled level lay over r²SCAN's conduction edge or within 0.3 eV of it, and at least four of those ionised. Even with their electrons kept at the defect, the nine fell by 25% on average (17% in HSE06 at those structures), and two by over 75%. ", "lab_check": "Nothing that this method gives for defects in this film has been checked against measurements. Against six measured amorphous oxides with Sn or Mg, HSE06's gaps were on average 31% too narrow, and HISS's and DD-PBE0's 12 and 15% off (root mean squares). What follows is of the same method in oxides of In, Ga and Zn alone. We found no measurement of single hops in a film, or of H⁻'s, so only H⁺'s long-range diffusion was tested. For H⁺ in crystalline In₂O₃, HSE06's diffusivity at 450 °C was 6 times the measured one, within our bar of 30 times, but its activation energy was 44% (0.21 eV) too high, which misses our bar of 25%. In amorphous InGaZnO₄, HSE06's diffusivity (a geometric mean of eight cells) was off from four measured ones by a factor of 12 (from the logarithms' root mean square), within the bar of 30, being about 12 times too low at 100 °C and 19 times too high at 400. Its activation energy was 54% (0.44 eV) over the slope through those four, which misses the bar of 25%, and the other methods' were 46 to 68% over. The search was widened after the first comparison, in which HSE06 had a factor of 14 and 61%. The four are from one study, by way of a later paper's figure, of films rich in H whose ratio we took to be 1:1:1, and don't lie on one line: deuterium's slope up to 200 °C is 0.89 eV, and H's from 300 °C is 1.29. In crystalline ZnO, where we set no bar as measured slopes disagree, HSE06's diffusivity at 300 °C was about 85 times two measured ones, which traps may lower. Models of films' anneals and transistors' drift that were built on like calculations have missed their tests against measurements.", "cell": {"atoms": "In50 Sn10 O95", "side_Å": 12.66, "film's_density_g/cm³": 6.92}, "site": "cell 5, site 115, an O that was chosen at random, apart from its cell's others", "charges": [{"charge": "+1", "start": {"hydrogen_is": "a hydroxyl", "hydrogen": [{"nearest_O_Å": 0.971, "next_O_Å": 2.47, "between_those_O_Å": 3.29, "nearest_O's_metals": "In at 2.20 Å (6 O), In at 2.21 Å (5 O), In at 2.31 Å (6 O)", "Bader_charge_e": 0.59}]}, "search": "16 relaxations at neighbouring places, 23 NEBs and 24 saddles", "hops": [{"hop": "the proton moves to another O", "saddles_on_the_way": 1, "H_moves_Å": [1.66], "film's_change": {"furthest_move": "In by 0.30 Å"}, "saddle": {"its_unstable_mode_moves_most": "H", "hydrogen": [{"nearest_O_Å": 1.221, "next_O_Å": 1.23, "between_those_O_Å": 2.41, "nearest_O's_metals": "Sn at 2.17 Å (5 O), In at 2.26 Å (6 O), In at 2.32 Å (6 O)", "Bader_charge_e": 0.61}], "atoms_within_3.5_Å_of_the_moving_H_xyz": "H 0.00 0.00 0.00; O -0.49 0.44 1.03; O 0.51 0.03 -1.12; In -1.02 1.44 -1.45; In 2.33 0.85 -0.40; O -1.73 -1.90 0.13; O 2.51 -0.45 1.27; Sn -2.07 -0.84 1.79; In 0.92 -0.30 2.72; In -0.18 2.65 1.36; O 0.44 -2.27 2.04; O 1.81 2.67 0.54; In 1.90 -2.66 0.60; O -2.84 0.38 -1.71; O -2.45 2.50 -0.09", "imaginary_wavenumber_cm⁻¹": 992}, "end": {"hydrogen_is": "a hydroxyl", "hydrogen": [{"nearest_O_Å": 0.993, "next_O_Å": 1.76, "between_those_O_Å": 2.64, "nearest_O's_metals": "Sn at 2.23 Å (5 O), In at 2.33 Å (7 O), In at 2.37 Å (6 O)", "Bader_charge_e": 0.61}]}, "end_over_the_start_eV": {"r²SCAN": 0.49, "HSE06": 0.45, "DD-PBE0": 0.45, "HISS": 0.45, "HSE06, relaxed": 0.45}, "barrier_eV": {"r²SCAN": 0.7, "HSE06": 0.68, "DD-PBE0": 0.69, "HISS": 0.74, "HSE06, relaxed": 0.67}, "barrier's_range_across_methods": {"eV": 0.07, "percent_of_their_mean": 11}, "zero-point_change_eV": -0.11, "rates": {"100 °C": {"prefactor_THz": 210.0, "log10_of_the_rate_per_second": {"r²SCAN": 4.8, "HSE06": 5.1, "DD-PBE0": 5.0, "HISS": 4.3, "HSE06, relaxed": 5.3}, "range_in_decades": 1.0, "H's_rate_over_D's": 4.7}, "250 °C": {"prefactor_THz": 60.0, "log10_of_the_rate_per_second": {"r²SCAN": 7.0, "HSE06": 7.2, "DD-PBE0": 7.1, "HISS": 6.7, "HSE06, relaxed": 7.4}, "range_in_decades": 0.7, "H's_rate_over_D's": 3.1}, "400 °C": {"prefactor_THz": 32.0, "log10_of_the_rate_per_second": {"r²SCAN": 8.2, "HSE06": 8.4, "DD-PBE0": 8.3, "HISS": 8.0, "HSE06, relaxed": 8.5}, "range_in_decades": 0.6, "H's_rate_over_D's": 2.5}}}, {"hop": "the proton moves to another O", "saddles_on_the_way": 1, "at_the_highest": "H turns on its O", "H_moves_Å": [3.02], "film's_change": {"furthest_move": "O by 0.47 Å"}, "saddle": {"its_unstable_mode_moves_most": "H", "hydrogen": [{"nearest_O_Å": 0.973, "next_O_Å": 2.11, "between_those_O_Å": 2.68, "nearest_O's_metals": "In at 2.12 Å (5 O), In at 2.23 Å (5 O)", "Bader_charge_e": 0.55}], "atoms_within_3.5_Å_of_the_moving_H_xyz": "H 0.00 0.00 0.00; O -0.56 -0.20 0.77; O 0.65 2.01 -0.16; O 1.13 -0.90 -1.64; In 1.02 0.96 1.82; In -0.91 -0.66 -2.03; O 2.53 0.14 0.65; In -2.33 0.97 0.74; O -2.30 1.06 -1.48; O 0.64 -2.86 0.41; Sn 2.27 -1.88 -0.33; O -2.61 -1.54 -1.20; O -0.11 0.97 -3.13", "imaginary_wavenumber_cm⁻¹": 191}, "end": {"hydrogen_is": "a hydroxyl", "hydrogen": [{"nearest_O_Å": 0.999, "next_O_Å": 1.58, "between_those_O_Å": 2.55, "nearest_O's_metals": "Sn at 2.11 Å (6 O), In at 2.28 Å (6 O)", "Bader_charge_e": 0.6}]}, "end_over_the_start_eV": {"r²SCAN": 0.29, "HSE06": 0.26, "DD-PBE0": 0.26, "HISS": 0.24, "HSE06, relaxed": 0.25}, "barrier_eV": {"r²SCAN": 0.83, "HSE06": 0.84, "DD-PBE0": 0.84, "HISS": 0.89, "HSE06, relaxed": 0.83}, "barrier's_range_across_methods": {"eV": 0.06, "percent_of_their_mean": 7}, "zero-point_change_eV": -0.02, "rates": {"100 °C": {"prefactor_THz": 16.0, "log10_of_the_rate_per_second": {"r²SCAN": 2.0, "HSE06": 1.9, "DD-PBE0": 1.9, "HISS": 1.2, "HSE06, relaxed": 2.0}, "range_in_decades": 0.8, "H's_rate_over_D's": 1.1}, "250 °C": {"prefactor_THz": 16.0, "log10_of_the_rate_per_second": {"r²SCAN": 5.2, "HSE06": 5.1, "DD-PBE0": 5.1, "HISS": 4.6, "HSE06, relaxed": 5.2}, "range_in_decades": 0.6, "H's_rate_over_D's": 1.1}, "400 °C": {"prefactor_THz": 16.0, "log10_of_the_rate_per_second": {"r²SCAN": 7.0, "HSE06": 6.9, "DD-PBE0": 6.9, "HISS": 6.5, "HSE06, relaxed": 7.0}, "range_in_decades": 0.5, "H's_rate_over_D's": 1.1}}}, {"hop": "the proton moves to another O", "saddles_on_the_way": 1, "H_moves_Å": [1.4], "film's_change": {"furthest_move": "In by 0.24 Å", "bonds_broken": "1 In–O"}, "saddle": {"its_unstable_mode_moves_most": "H", "hydrogen": [{"nearest_O_Å": 1.226, "next_O_Å": 1.35, "between_those_O_Å": 2.57, "nearest_O's_metals": "Sn at 2.14 Å (5 O), In at 2.22 Å (6 O), In at 2.26 Å (5 O)", "Bader_charge_e": 0.61}], "atoms_within_3.5_Å_of_the_moving_H_xyz": "H 0.00 0.00 0.00; O -0.94 -0.58 0.53; O 0.90 0.79 -0.62; O -0.12 1.75 1.65; In -0.54 2.40 -0.58; O -0.72 -0.32 -2.52; Sn -1.55 0.39 2.34; In -2.63 -0.67 -0.90; O -2.40 1.51 -1.05; O 0.89 -1.13 2.66; In -0.88 -2.81 0.85; In 2.40 -1.56 1.26; In 1.15 0.64 -2.88; In 2.64 1.85 0.22; O 2.71 -1.66 -0.82; O -1.81 -2.63 -1.33", "imaginary_wavenumber_cm⁻¹": 1293}, "end": {"hydrogen_is": "a hydroxyl", "hydrogen": [{"nearest_O_Å": 0.987, "next_O_Å": 2.12, "between_those_O_Å": 3.08, "nearest_O's_metals": "Sn at 2.16 Å (5 O), In at 2.23 Å (6 O), In at 2.29 Å (5 O)", "Bader_charge_e": 0.62}]}, "end_over_the_start_eV": {"r²SCAN": 0.57, "HSE06": 0.65, "DD-PBE0": 0.64, "HISS": 0.77, "HSE06, relaxed": 0.65}, "barrier_eV": {"r²SCAN": 0.88, "HSE06": 1.02, "DD-PBE0": 1.01, "HISS": 1.25, "HSE06, relaxed": 1.02}, "barrier's_range_across_methods": {"eV": 0.37, "percent_of_their_mean": 35}, "zero-point_change_eV": -0.16, "rates": {"100 °C": {"prefactor_THz": 2300.0, "log10_of_the_rate_per_second": {"r²SCAN": 3.5, "HSE06": 1.6, "DD-PBE0": 1.7, "HISS": -1.5, "HSE06, relaxed": 1.6}, "range_in_decades": 5.0, "H's_rate_over_D's": 6.3}, "250 °C": {"prefactor_THz": 400.0, "log10_of_the_rate_per_second": {"r²SCAN": 6.1, "HSE06": 4.8, "DD-PBE0": 4.8, "HISS": 2.6, "HSE06, relaxed": 4.8}, "range_in_decades": 3.5, "H's_rate_over_D's": 3.6}, "400 °C": {"prefactor_THz": 170.0, "log10_of_the_rate_per_second": {"r²SCAN": 7.6, "HSE06": 6.6, "DD-PBE0": 6.6, "HISS": 4.9, "HSE06, relaxed": 6.6}, "range_in_decades": 2.7, "H's_rate_over_D's": 2.7}}}]}, {"charge": "−1", "start": {"hydrogen_is": "H on metal", "hydrogen": [{"nearest_O_Å": 2.336, "its_metals": "In at 1.82 Å (5 O), In at 2.08 Å (6 O)", "Bader_charge_e": -0.43}]}, "search": "64 relaxations at neighbouring places, 15 NEBs and 21 saddles", "ionising": "It can give electrons to the conduction band, as it becomes a hydroxyl. In r²SCAN the lowest such way found has its top 0.42 eV over the start. That is only an upper bound, and has no rate, since the band lies well over its true edge at this k-point.", "hops": [{"hop": "H moves among the metals", "saddles_on_the_way": 1, "H_moves_Å": [3.56], "film's_change": {"furthest_move": "O by 1.07 Å", "move_over_0.5_Å": "1 O", "bonds_broken": "2 In–O"}, "saddle": {"its_unstable_mode_moves_most": "H", "hydrogen": [{"nearest_O_Å": 2.119, "its_metals": "In at 1.70 Å (4 O)", "Bader_charge_e": -0.31}], "atoms_within_3.5_Å_of_the_moving_H_xyz": "H 0.00 0.00 0.00; In -0.06 1.03 1.36; O -0.95 -1.62 -0.99; O -1.61 1.38 -1.31; O 2.11 0.67 1.27; O 1.41 0.21 -2.17; Sn -2.57 -0.23 -0.55; O -2.33 0.65 1.31; O 2.13 -1.87 0.15; In 2.99 0.09 -0.57; In -0.03 1.63 -2.64; In 0.38 -1.88 -2.49; In -1.07 -3.04 0.48; O 0.00 0.38 3.32; O -0.52 3.10 1.14; O -1.23 -2.12 2.35", "imaginary_wavenumber_cm⁻¹": 112}, "end": {"hydrogen_is": "H on metal", "hydrogen": [{"nearest_O_Å": 2.409, "its_metals": "In at 1.78 Å (4 O), In at 2.10 Å (4 O)", "Bader_charge_e": -0.41}]}, "end_over_the_start_eV": {"r²SCAN": 0.08, "HSE06": 0.12, "DD-PBE0": 0.12, "HISS": 0.16, "HSE06, relaxed": 0.13}, "barrier_eV": {"r²SCAN": 0.25, "HSE06": 0.23, "DD-PBE0": 0.22, "HISS": 0.21, "HSE06, relaxed": 0.23}, "barrier's_range_across_methods": {"eV": 0.04, "percent_of_their_mean": 17}, "zero-point_change_eV": -0.01, "rates": {"100 °C": {"prefactor_THz": 18.0, "log10_of_the_rate_per_second": {"HSE06": 10.2, "DD-PBE0": 10.2, "HISS": 10.4, "HSE06, relaxed": 10.1}, "range_in_decades": 0.3, "H's_rate_over_D's": 1.1}, "250 °C": {"prefactor_THz": 19.0, "log10_of_the_rate_per_second": {"HSE06": 11.1, "DD-PBE0": 11.1, "HISS": 11.2, "HSE06, relaxed": 11.0}, "range_in_decades": 0.2, "H's_rate_over_D's": 1.1}, "400 °C": {"prefactor_THz": 19.0, "log10_of_the_rate_per_second": {"HSE06": 11.6, "DD-PBE0": 11.6, "HISS": 11.7, "HSE06, relaxed": 11.6}, "range_in_decades": 0.1, "H's_rate_over_D's": 1.1}}, "notes": ["At the saddle, in r²SCAN, the highest filled level lies over the conduction edge or within 0.3 eV of it, so in a larger cell the band may take its electrons."]}]}], "note_on_the_runs": "A run of rough relaxations has up to four, with the time of all and the steps of the longest.", "run_times": ["rough r²SCAN relaxations of a search, in our DFT code, 22 runs (156 atoms): 132 to 1,248 s each on 4 vCPUs (AMD EPYC, Intel Xeon).", "rough r²SCAN bands, with their saddles and descents, in our DFT code, 38 runs (156 atoms): 298 to 5,111 s each on 4 vCPUs (AMD EPYC, Intel Xeon).", "r²SCAN saddle search and single point, in our DFT code, 5 runs (156 atoms): 347 to 1,259 s each on 8 vCPUs (Intel Xeon).", "single points in HSE06, DD-PBE0, HISS, with the search for lower states, in our DFT code, 8 runs (156 atoms): 40 to 59 s each on one H100.", "HSE06 saddle search and single point, in our DFT code, 4 runs (156 atoms): 29 to 37 s each on one H100.", "r²SCAN relaxation and single point, in our DFT code, 4 runs (156 atoms): 148 to 676 s each on 8 vCPUs (AMD EPYC, Intel Xeon).", "HSE06 relaxation and single point, in our DFT code, 4 runs (156 atoms): 24 to 41 s each on one H100.", "the whole cell's rough r²SCAN force constants, by finite differences, in our DFT code, 6 runs (156 atoms): 162 to 188 s each on one H100."]}